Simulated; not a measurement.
{"formula": "C4H8Cl2O", "space_group": "C2/c", "property": "spin–orbit splittings at the band edges", "method": {"name": "r²SCAN with spin–orbit coupling", "program": "dft", "known_error": "In our tests on 11 semiconductors with no atom heavier than tellurium, r²SCAN's split-off energies were typically 5% under the measured ones (in Carrier and Wei, arXiv:cond-mat/0403409), while its gaps are usually too narrow, and its spin splittings have had only one test against measurement (Sakano et al., arXiv:1205.3005)."}, "notes": ["The bands, and so the gap, were made self-consistent with spin–orbit coupling, with no atom moved.", "The crystal has an inversion, which with time reversal keeps every level twofold, so no band's spins are split.", "Coordinates of k are in the reciprocal axes of the conventional cell.", "The remaining notes are on the crystal's structure and ground state.", "In a crystal of molecules, the gap in r²SCAN+rVV10 was typically 35 to 45% narrower than by G₀W₀ in our tests."], "values": {"r²SCAN_gap_without_the_coupling_eV": 4.15, "r²SCAN_gap_with_the_coupling_eV": 4.15, "valence_top_at": "zone-boundary point k = (1, 0, 0)", "conduction_bottom_at": "zone-boundary point k = (1, 0, 0)", "valence_spin_splitting_meV": 0, "valence_spin_splitting_coefficient_α_eV_Å": 0, "conduction_spin_splitting_meV": 0, "conduction_spin_splitting_coefficient_α_eV_Å": 0}, "structure": {"cell": {"a": 13.864, "b": 8.218, "c": 13.059, "beta": 114.98}, "sites": [["C", "8f", 0.0182, 0.0261, 0.3801], ["C", "8f", 0.0685, 0.1385, 0.9059], ["C", "8f", 0.0896, 0.1689, 0.4305], ["C", "8f", 0.1998, 0.3941, 0.2376], ["H", "8f", 0.0098, 0.2346, 0.8694], ["H", "8f", 0.0485, 0.283, 0.397], ["H", "8f", 0.1113, 0.1548, 0.9972], ["H", "8f", 0.1286, 0.145, 0.8724], ["H", "8f", 0.1158, 0.1665, 0.5222], ["H", "8f", 0.1615, 0.1592, 0.4161], ["H", "8f", 0.1554, 0.282, 0.2291], ["H", "8f", 0.2147, 0.1224, 0.7285], ["O", "8f", 0.0771, 0.0438, 0.1785], ["Cl", "8f", 0.158, 0.4808, 0.1006], ["Cl", "8f", 0.1739, 0.4717, 0.8299]], "relaxed_in": "r²SCAN+rVV10", "starting_structure": "a measured one from the Crystallography Open Database"}, "ground_state": {"method": "r²SCAN+rVV10", "program": "dft", "energy_above_hull_meV_per_atom": 156, "magnetic_order": "none"}, "notes_on_the_results": {"notes": ["Without the coupling, neither edge is a threefold level that lies clear of the other bands, so no split-off energy is given.", "The remaining notes are on the crystal's structure and ground state.", "Its volume ends 9% smaller and its cell's c ends 6% shorter than in the measured structure from which it began. The calculation leaves out thermal and zero-point expansion."]}, "run_times": {"this_property": ["r²SCAN single point, 2 runs (60 atoms): 4 s (15 k-points) and 19 s (60 k-points) on 16 vCPUs.", "r²SCAN single point with band energies, 2 runs (60 atoms, 15 k-points): 14 s (bands at 59 k-points) and 15 s (bands at 28 k-points) on 16 vCPUs.", "r²SCAN+SOC single point with band energies (60 atoms, 15 k-points, with a search for the band edges over many further k-points): 20 s on 16 vCPUs (AMD EPYC).", "Together these used 19 vCPU-minutes."]}}